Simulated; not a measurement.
{"series": "Rh in the voids of amorphous equal alloys of Ta", "what_changes": "the other metal", "about": "These values are gathered from the members' own records, and the series may have further members that aren't given here. A pair of members is compared in the methods that have both. The methods disagree on it if two put it in opposite orders, each by more than any stated margin, and it's otherwise too close to tell if one is within that margin. Signs are counted likewise. A percentage is null where the mean size is within the margin. Agreement between methods doesn't show that they're right.", "quantities": [{"quantity": "the mean solution energy of an extra atom that was put into a void, against its element, in eV", "methods_and_checks": ["Plane-wave PAW DFT, on paths that a learned potential proposed, in cells of 100 to 120 atoms that learned potentials quenched. The other methods are single points on them, and PBEsol's and RPBE's are scaled to their own volumes. This missed its check. In 16 scored cases in glasses of metals alone, the main method's mean barrier was on average 48% from the measured activation energy of diffusion (Hahn et al., 1987; Dörner and Mehrer, 1991; Sharma et al., 1994; Faupel et al., 2003; Rigoni et al., 2024), and too low in all, where our mark was 20%. So these single hops' barriers and rates shouldn't be taken for those of long-range diffusion. Changes between guests in one glass were off by a mean of 0.18 eV, or 65% of their measured size, and 8 of the 8 over 0.3 eV had the right sign. Ag's mean barrier in CuZr was 32% over a doubtful measurement that we had set aside beforehand. No solution energy was checked. Sites differ, so in nitrides and carbides a case's mean solution energy has a standard error of about 0.24 eV (34% of its typical size), and its mean barrier one of 0.23 eV (18%). In other hosts those are 0.16 eV (26%) and 0.18 eV (16%)."], "members": [{"member": "amorphous Co₅₀Ta₅₀"}, {"member": "amorphous Ni₅₀Ta₅₀", "note": "In 5 of 6 places it took a host atom's site. Its record has doubts on 1 of 6 places.", "r²SCAN": -0.55, "PBEsol": -0.49, "RPBE": -0.49}, {"member": "amorphous Cu₅₀Ta₅₀", "note": "In 5 of 6 places it took a host atom's site.", "r²SCAN": -0.45, "PBEsol": -0.37, "RPBE": -0.38}, {"member": "amorphous Ru₅₀Ta₅₀", "note": "In 2 of 6 places it took a host atom's site. Its record has doubts on 1 of 6 places.", "r²SCAN": -0.32, "PBEsol": -0.28, "RPBE": -0.31}]}, {"quantity": "the mean barrier of the lowest single hop that was found from where it came to rest, in eV", "methods_and_checks": ["Plane-wave PAW DFT, on paths that a learned potential proposed, in cells of 100 to 120 atoms that learned potentials quenched. The other methods are single points on them, and PBEsol's and RPBE's are scaled to their own volumes. This missed its check. In 16 scored cases in glasses of metals alone, the main method's mean barrier was on average 48% from the measured activation energy of diffusion (Hahn et al., 1987; Dörner and Mehrer, 1991; Sharma et al., 1994; Faupel et al., 2003; Rigoni et al., 2024), and too low in all, where our mark was 20%. So these single hops' barriers and rates shouldn't be taken for those of long-range diffusion. Changes between guests in one glass were off by a mean of 0.18 eV, or 65% of their measured size, and 8 of the 8 over 0.3 eV had the right sign. Ag's mean barrier in CuZr was 32% over a doubtful measurement that we had set aside beforehand. No solution energy was checked. Sites differ, so in nitrides and carbides a case's mean solution energy has a standard error of about 0.24 eV (34% of its typical size), and its mean barrier one of 0.23 eV (18%). In other hosts those are 0.16 eV (26%) and 0.18 eV (16%)."]}, {"quantity": "the mean energy at that hop's top, against the guest's element, in eV", "methods_and_checks": ["Plane-wave PAW DFT, on paths that a learned potential proposed, in cells of 100 to 120 atoms that learned potentials quenched. The other methods are single points on them, and PBEsol's and RPBE's are scaled to their own volumes. This missed its check. In 16 scored cases in glasses of metals alone, the main method's mean barrier was on average 48% from the measured activation energy of diffusion (Hahn et al., 1987; Dörner and Mehrer, 1991; Sharma et al., 1994; Faupel et al., 2003; Rigoni et al., 2024), and too low in all, where our mark was 20%. So these single hops' barriers and rates shouldn't be taken for those of long-range diffusion. Changes between guests in one glass were off by a mean of 0.18 eV, or 65% of their measured size, and 8 of the 8 over 0.3 eV had the right sign. Ag's mean barrier in CuZr was 32% over a doubtful measurement that we had set aside beforehand. No solution energy was checked. Sites differ, so in nitrides and carbides a case's mean solution energy has a standard error of about 0.24 eV (34% of its typical size), and its mean barrier one of 0.23 eV (18%). In other hosts those are 0.16 eV (26%) and 0.18 eV (16%)."]}]}